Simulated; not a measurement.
{"formula": "Sc2Cr2Co15", "space_group": "R-3m", "property": "electric field gradients and quadrupole couplings", "method": {"name": "r²SCAN", "program": "dft", "known_error": "In our tests on 74 crystals, none a known magnet or with a U, 83 quadrupole couplings lay typically 10% from the measured ones, but small ones can be far off, and in four salts with nearly degenerate d orbitals Fe's Mössbauer splittings were mostly 1.6 to 3 times too large."}, "notes": ["The gradients are for atoms at rest. Vzz is the tensor's principal value of largest size. A coupling is the size of eQVzz/h, for the isotope's tabulated quadrupole moment Q (Stone, IAEA, INDC(NDS)-0833, 2021). A site's number counts its element's sites in the structure's order.", "The remaining notes are on the crystal's structure and ground state.", "r²SCAN puts the magnetic metals Cr, Fe and Co too low in energy beside many of their compounds, so one that has been made can seem unstable, most of all where that element is among its competing phases.", "r²SCAN can give a metal moments that are too large, or that the real one lacks, and can choose the wrong order."], "caution": "Some of these results are doubtful; see the notes after them.", "structure": {"cell": {"a": 8.191, "c": 12.109}, "sites": [["Sc", "6c", 0, 0, 0.3457], ["Cr", "6c", 0, 0, 0.091], ["Co", "9d", 0.5, 0, 0.5], ["Co", "18f", 0.3043, 0, 0], ["Co", "18h", 0.1648, 0.8352, 0.4875]], "relaxed_in": "r²SCAN", "starting_structure": "a calculated one from the Alexandria database"}, "values": {"sites": {"Sc": {"Vzz_1e21_V_per_m2": 2.76, "asymmetry": 0.0, "Vzz_axis": "along c (towards a neighbouring Cr)", "isotope": "45Sc", "quadrupole_coupling_size_MHz": 14.7, "highest_NQR_line_MHz": 3.15}, "Cr": {"Vzz_1e21_V_per_m2": 4.69, "asymmetry": 0.0, "isotope": "53Cr", "quadrupole_coupling_size_MHz": 17.0, "highest_NQR_line_MHz": 8.5}, "Co1": {"Vzz_1e21_V_per_m2": 7.0, "asymmetry": 0.58, "isotope": "59Co", "quadrupole_coupling_size_MHz": 71.0, "highest_NQR_line_MHz": 14.7}, "Co2": {"Vzz_1e21_V_per_m2": -2.84, "asymmetry": 0.59, "isotope": "59Co", "quadrupole_coupling_size_MHz": 28.8, "highest_NQR_line_MHz": 5.95}, "Co3": {"Vzz_1e21_V_per_m2": -6.28, "asymmetry": 0.98, "isotope": "59Co", "quadrupole_coupling_size_MHz": 63.8, "highest_NQR_line_MHz": 12.2}}}, "ground_state": {"method": "r²SCAN", "program": "dft", "energy_above_hull_meV_per_atom": 64, "magnetic_order": "ferrimagnetic"}, "notes_on_the_results": {"notes": ["At Cr, Co1, Co2 and Co3, a coarser mesh of k-points may change the gradient by up to a quarter, or by 0.04 × 10²¹ V/m² where it is small.", "The gradients are those of the magnetic state, whose order, uneven filling of the orbitals or slight distortion can give a site a gradient or an asymmetry that the structure's symmetry forbids. Where it makes a site's atoms differ, the largest is given. Vzz runs from +2.43 to +2.76 at Sc, from +3.23 to +4.69 at Cr and from −6.28 to +5.42 at Co3. An NQR line leaves out the hyperfine field of that order, which would split it.", "Where the asymmetry is near 1, Vzz's sign and axis say little.", "The remaining notes are on the crystal's structure and ground state.", "In its magnetic order, a distortion shifts atoms by up to 0.03 Å, which is averaged out in the structure that is given."]}, "run_times": {"this_property": ["r²SCAN single point with electric field gradients, 2 runs (19 atoms, spin-polarised): 3.2 min (400 k-points) and 6.8 min (832 k-points) on 16 vCPUs (Intel Xeon)."]}}